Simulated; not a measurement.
{"formula": "La2Al3Sn3", "space_group": "Pmmm", "property": "electric field gradients and quadrupole couplings", "method": {"name": "r²SCAN", "program": "dft", "known_error": "In our tests on 74 crystals, 83 quadrupole couplings of various elements lay typically 10% from the measured ones, and within 25% four times in five, though small ones can be far off."}, "notes": ["The gradients are for atoms at rest. Vzz is the tensor's principal value of largest size. A coupling is the size of eQVzz/h, for the isotope's tabulated quadrupole moment Q (Stone, IAEA, INDC(NDS)-0833, 2021). A site's number counts its element's sites in the structure's order.", "Spin–orbit coupling is left out, which can move the gradients at and beside Sn. In our tests it moved some heavy elements' by next to nothing, and Bi's in Bi₂Se₃ by over half."], "caution": "Some of these results are doubtful; see the notes after them.", "structure": {"cell": {"a": 4.569, "b": 4.586, "c": 9.52}, "sites": [["La", "2q", 0, 0, 0.2478], ["Al", "1b", 0.5, 0, 0], ["Al", "2t", 0.5, 0.5, 0.2181], ["Sn", "1d", 0.5, 0, 0.5], ["Sn", "1e", 0, 0.5, 0], ["Sn", "1g", 0, 0.5, 0.5]], "relaxed_in": "r²SCAN", "starting_structure": "a guess, made by putting other elements into another crystal's structure, and relaxing or resizing it with learned potentials"}, "values": {"sites": {"La": {"Vzz_1e21_V_per_m2": 1.87, "asymmetry": 0.77, "isotope": "139La", "quadrupole_coupling_size_MHz": 9.32, "highest_NQR_line_MHz": 1.87}, "Al1": {"Vzz_1e21_V_per_m2": -2.07, "asymmetry": 0.56, "Vzz_axis": "along c", "isotope": "27Al", "quadrupole_coupling_size_MHz": 7.36, "highest_NQR_line_MHz": 2.09}, "Al2": {"Vzz_1e21_V_per_m2": 2.27, "asymmetry": 0.37, "Vzz_axis": "along c", "isotope": "27Al", "quadrupole_coupling_size_MHz": 8.06, "highest_NQR_line_MHz": 2.36}, "Sn1": {"Vzz_1e21_V_per_m2": 17.1, "asymmetry": 0.56}, "Sn2": {"Vzz_1e21_V_per_m2": 13.6, "asymmetry": 0.21}, "Sn3": {"Vzz_1e21_V_per_m2": 17.8, "asymmetry": 0.63}}}, "ground_state": {"method": "r²SCAN", "program": "dft", "energy_above_hull_meV_per_atom": 109, "magnetic_order": "none"}, "notes_on_the_results": {"notes": ["By Löwdin's projections, Al1's p orbital along the axis of Vzz holds 0.74 electrons, and the two across it 0.61 each on average; Al2's p orbital along the axis of Vzz holds 0.54 electrons, and the two across it 0.67 each on average. These counts move charge from anions to cations, so they compare only between sites with like neighbours, and to about 0.03 electron. In our tests an imbalance of under 0.2 electron followed the gradient poorly.", "At La, Sn1, Sn2 and Sn3, a coarser mesh of k-points may change the gradient by up to a quarter, or by 0.04 × 10²¹ V/m² where it is small."]}, "run_times": {"this_property": ["r²SCAN single point with electric field gradients, 2 runs (8 atoms): 11 s (968 k-points) and 21 s (2,028 k-points) on 16 vCPUs (AMD EPYC).", "r²SCAN single point (8 atoms, 448 k-points): 20 s on 4 vCPUs (AMD EPYC).", "Together these used 9.9 vCPU-minutes."]}}